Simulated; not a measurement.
{"formula": "In(NO3)3", "space_group": "Cc", "property": "point defect", "of": {"defect": "In vacancy"}, "method": {"name": "r²SCAN supercell at one k-point, searched from several starting structures in PBEsol, corrected for its size, and set against HSE06's band edges", "program": "VASP 6.6.1, with our DFT code for the band edges and the permittivity, and pydefect 0.10.1 for the correction"}, "notes": ["Charges from +1 to −3 were calculated, in a supercell of 104 atoms whose images lie 11.7 Å apart. There, at one mean-value k-point, away from Γ, VASP relaxed 59 defect structures with PBEsol, and then, with r²SCAN, the best at each charge that the defect held. A relaxation stops, often at its first step in the second functional, once it is predicted to gain under 4 meV more in the first or 8 meV in the second, and that gain is counted. One that runs out of steps may have up to 50 meV left. The size correction (after Kumagai and Oba) uses a static permittivity of 4.3 to 5.6 by axis.", "Each charge's spin was chosen at a k-point that splits degenerate levels, and in PBEsol unless another came close there, so a higher one may be the true one. Only the nearest neighbours are listed, so longer bonds may be left out.", "The remaining notes are on the crystal's structure and ground state.", "The gap in r²SCAN is typically 20 to 30% too narrow, by our tests."], "caution": "Some of these results are doubtful; see the notes after them.", "structure": {"cell": {"a": 13.713, "b": 7.641, "c": 8.842, "beta": 122.23}, "sites": [["In", "4a", 0, 0.2292, 0], ["N", "4a", 0.0294, 0.4918, 0.7616], ["N", "4a", 0.2309, 0.162, 0.1845], ["N", "4a", 0.4321, 0.4388, 0.6996], ["O", "4a", 0.0424, 0.3321, 0.8116], ["O", "4a", 0.0559, 0.3864, 0.3635], ["O", "4a", 0.1615, 0.0593, 0.0649], ["O", "4a", 0.1908, 0.2958, 0.2156], ["O", "4a", 0.3361, 0.1312, 0.2678], ["O", "4a", 0.3648, 0.3312, 0.5858], ["O", "4a", 0.4074, 0.5103, 0.8023], ["O", "4a", 0.4879, 0.0118, 0.5952], ["O", "4a", 0.5246, 0.4723, 0.7075]], "relaxed_in": "r²SCAN", "starting_structure": "a calculated one from the Alexandria database"}, "values": {"stable_charges": null, "transition_levels": null, "formation_energy_with_fermi_level_at_valence_band_top_eV": null, "formation_energy_with_fermi_level_in_mid_gap_eV": null}, "ground_state": {"method": "r²SCAN", "program": "our DFT code", "energy_above_hull_meV_per_atom": 0, "magnetic_order": "none"}, "notes_on_the_results": {"notes": ["The band edges are HSE06's, by our DFT code, 5.3 eV apart. Aligned by the mean electrostatic potential, HSE06's valence-band top lies 0.97 eV below r²SCAN's, and its conduction-band bottom 0.54 eV above r²SCAN's, whose gap is 3.79 eV with the supercell's settings. Unless it is said below, a deep level stays put while those edges move, so its depth changes by that edge's shift.", "The defect's levels aren't settled, since at a charge of +1, 0 and −2 a run didn't finish or didn't settle, and at a charge of −1 and −3 the whole cell rearranged.", "The study goes on without counting those runs of the defect, so none of the numbers below is settled. That leaves no calculated state at a charge of 0, −2 and −3, though one there may be stable. It may lie far lower, so any formation energy below may be far too high, and any charge beyond those that were calculated is a guess. As the Fermi level rises through the gap, the defect's charge goes from +1 to −1. (+1/−1) isn't settled: at a charge of 0, a state that holds its hole may be missing. The charge of +1 may not be stable at all, since the state at a charge of 0 may lie lower.", "At a charge of −1, with two unpaired electrons, its 8 nearest O (at first 2.18 to 2.39 Å away) move by up to 0.7 Å outwards. At a charge of +1, one O atom nearby moves 1.8 Å towards the site, and then has 1 N at 1.18 Å, while 6 other O atoms move 1.0 to 1.6 Å, and two O have formed a bond of 1.33 Å.", "Formation energy, not settled: 2.80 eV with the Fermi level in mid-gap (2.36 eV at the valence-band top and 0.15 eV at the conduction-band bottom), with a chemical potential, counted from the element at 0 K, of −4.63 eV for In, in equilibrium with solid In₂O₃ from the Materials Project. By these energies the crystal can't form from N₂ and O₂ at 1000 K and 1 bar (−1.03 eV for N and −1.10 eV for O), so the growth that needs the least of those gases is taken, whether or not it is the best.", "At a charge of +1, 0, −1, −2 and −3 at least one starting structure didn't settle, or rearranged the whole cell, and is left out. At a charge of −1 or above, the vacancy's holes can bond the anions around it in many ways. So further starting structures brought those anions together, or moved one towards the empty site. The most promising new structures, if any, were also relaxed in r²SCAN, and count where it finds them clearly lower. A still lower one isn't ruled out.", "These further numbers aren't settled. States at a charge of −1 and −3 aren't counted, since the whole cell rearranged. If they are counted, then by r²SCAN's own states, at +1, −1 and −3, (+1/−1) lies 0.99 eV above the valence-band top, and (−1/−3) lies 2.47 eV below the conduction-band bottom. The formation energy in mid-gap is then 1.69 eV, under the conditions of growth that favour the defect most.", "The remaining notes are on the crystal's structure and ground state.", "The crystal's relaxation moved far from the starting structure."], "on_the_method": {"known_error": "This sort of defect wasn't checked systematically, but donors' levels deeper than 0.1 eV were 0.4 eV from measured ones on average, and anion vacancies' 0.6 eV; formation energies were 0.5 eV off for Schottky and Frenkel pairs, nearly all in halides, and a like calculation of neutral oxygen vacancies was 0.8 eV off."}}, "run_times": {"this_property": ["Our DFT code, r²SCAN single point (26 atoms, 3×3×3 k-mesh): 17 s on 4 vCPUs (AMD EPYC).", "Our DFT code, HSE06 single point with band energies (26 atoms, 16 k-points, bands at 1 k-point): 93 s on 16 vCPUs (AMD EPYC).", "Our DFT code, r²SCAN single point with band energies (26 atoms, 60 k-points, bands at 4 k-points): 12 s on 16 vCPUs (AMD EPYC).", "Our DFT code, r²SCAN DFPT Γ-point phonons, permittivity and Born charges with their ground state (26 atoms, 3×3×3 k-mesh, further k-points of its own for the field's response): 82 s on 16 vCPUs (AMD EPYC).", "pydefect, finite-size charge corrections, 43 runs: 1 to 4 s each on 4 vCPUs, summing to 1.9 min.", "Its runs, timed or not, include those on the perfect crystal, and any on an element, but not those behind its hull of competing phases."]}}